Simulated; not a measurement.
{"formula": "YCoGe", "space_group": "P4/nmm", "property": "Bader charges", "method": {"name": "r²SCAN, with Bader's analysis of the density", "program": "our DFT code", "known_error": "In our tests on over 100 crystals, our DFT code's and VASP's mean charges of an element differed by 0.01 e in the median, and by about 0.3 e at most, in perchlorates, where our DFT code's match a calculation with all the electrons."}, "notes": ["Sites are numbered by element in the order of the structure's list, and are given only where an element's atoms differ by 0.05 e or more.", "A range is over the atoms of one site, which the magnetic order or its distortion makes unlike.", "A Bader charge is not an oxidation state: in a salt it's usually smaller, and in an alloy it also counts how the atoms share the space.", "Our own script averages the atoms' charges, and gives any maximum of the density on a bond between two like atoms of a non-metal or metalloid to those atoms.", "Electrons between the atoms, as in an electride, count as an atom's unless the density has a maximum there.", "The remaining notes are on the crystal's structure and ground state.", "r²SCAN puts the magnetic metals Cr, Fe and Co too low in energy beside many of their compounds, so one that has been made can seem unstable, most of all where that element is among its competing phases.", "r²SCAN can give a metal moments that are too large, or that the real one lacks, and can choose the wrong order."], "caution": "The crystal's structure or ground state is in some doubt; see the notes after the results.", "values": {"mean_charges_e": {"Y": 1.59, "Co": -0.39, "Ge": -1.21}, "charges_of_unlike_sites_e": {"Ge": {"from": -1.24, "to": -1.17}}, "mean_basin_volumes_Å3": {"Y": 16.5, "Co": 14.1, "Ge": 25.1}}, "structure": {"origin_choice": 2, "cell": {"a": 4.19, "c": 6.354}, "sites": [["Y", "2c", 0.25, 0.25, 0.3051], ["Co", "2a", 0.75, 0.25, 0], ["Ge", "2c", 0.25, 0.25, 0.7968]], "relaxed_in": "r²SCAN", "starting_structure": "a calculated one from the Open Quantum Materials Database"}, "ground_state": {"method": "r²SCAN", "program": "our DFT code", "energy_above_hull_meV_per_atom": 7, "magnetic_order": "antiferromagnetic"}, "notes_on_the_results": {"notes": ["The remaining notes are on the crystal's structure and ground state.", "In its magnetic order, a distortion strains the crystal by up to 0.2% and shifts atoms by up to 0.04 Å, which is averaged out in the structure that is given."]}, "run_times": {"this_property": ["Our DFT code, r²SCAN single point with Bader charges (24 atoms, 256 k-points, spin-polarised): 2.0 min on 16 vCPUs (AMD EPYC)."]}}